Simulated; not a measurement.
{"formula": "Ca2Al2SiO7", "space_group": "P-42_1m", "property": "effective masses", "method": {"name": "r²SCAN without spin–orbit coupling or phonons, as the bare bands' conductivity masses, averaged over each edge's carriers at 300 K", "program": "The DFT code and BoltzTraP2 26.3.1", "known_error": "We have no test on bands as narrow as its holes', whose masses depend strongly on the functional, and whose real carriers often hop as small polarons, while in our tests the electrons' masses of 12 semiconductors were 8% off HSE06's."}, "notes": ["A carrier's mass is the harmonic mean over directions.", "The distance to the next band is the least at one k-point, among the states within 0.1 eV of the edge.", "The remaining notes are on the crystal's structure and ground state.", "A real form can lie above another if it is made at high pressure or temperature. DFT can also misrank two forms, as r²SCAN puts rutile above anatase, and hcp Co above bcc.", "The gap in r²SCAN is typically 20 to 30% too narrow, by our tests."], "structure": {"cell": {"a": 7.605, "c": 5.121}, "sites": [["Ca", "4e", 0.1555, 0.6555, 0.4847], ["Al", "4e", 0.3556, 0.8556, 0.0262], ["Si", "2a", 0, 0, 0], ["O", "2c", 0, 0.5, 0.822], ["O", "4e", 0.3549, 0.8549, 0.6915], ["O", "8f", 0.0932, 0.151, 0.8213]], "relaxed_in": "r²SCAN", "starting_structure": "a calculated one from the Alexandria database"}, "values": {"electron_mass_mₑ": 0.48, "electron_masses_by_direction_mₑ": {"in the ab plane": 0.46, "along c": 0.52}, "electron_density_of_states_mass_mₑ": 0.47, "effective_density_of_conduction_states_at_300_K_per_cm3": 8.1e+18, "conduction_bottom_at": "Γ", "distance_to_the_next_conduction_band_eV": 1.68, "hole_mass_mₑ": 5.3, "hole_masses_by_direction_mₑ": {"in the ab plane": 8.3, "along c": 3.1}, "hole_density_of_states_mass_mₑ": 5.1, "effective_density_of_valence_states_at_300_K_per_cm3": 2.9e+20, "valence_top_at": "Z", "distance_to_the_next_valence_band_eV": 0.0}, "ground_state": {"method": "r²SCAN", "program": "dft", "energy_above_hull_meV_per_atom": 23, "magnetic_order": "none"}, "notes_on_the_results": {"notes": ["The remaining notes are on the crystal's structure and ground state.", "The crystal lies 23 meV per atom above another structure of this formula, one from the Materials Project in space group P2_1."]}, "run_times": {"this_property": ["r²SCAN single point with band energies, 5 runs (24 atoms, 45 k-points): from 10 s (bands at 30 k-points) to 33 s (bands at 320 k-points) on 16 vCPUs (AMD EPYC), summing to 1.9 min.", "r²SCAN single point with band energies (24 atoms, 45 k-points, bands at 16 k-points): 20 s on 4 vCPUs (AMD EPYC).", "BoltzTraP2, band interpolation and Boltzmann transport (24 atoms, 8 bands, 226 irreducible k-points): 9 s on 4 vCPUs (AMD EPYC).", "Together these used 32 vCPU-minutes."]}}